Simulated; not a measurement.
{"formula": "BaP10", "space_group": "Cmc2_1", "property": "surface energy and band edges", "of": {"face": "(0 0 1)", "terminations": ["half a plane of P, with 2 P at 1.37 Å beneath it as cut", "half a plane of P, with Ba at 0.94 Å beneath it as cut"]}, "method": {"name": "r²SCAN on a slab", "program": "dft"}, "notes": ["The cut leaves half of one plane on each side, and a face that ends in a whole plane can have very different values.", "The slab's two sides differ, so its energy and stress are their means, and any pair of numbers is in the order of the terminations.", "The slab is bare and stoichiometric. A learned potential (PET-OMat) chose its cut.", "The remaining notes are on the crystal's structure and ground state.", "The gap in r²SCAN is typically 20 to 30% too narrow, by our tests."], "caution": "Some of these results are doubtful; see the notes after them.", "values": {"mean_surface_energy_J_per_m2": null, "ionisation_energy_eV": null, "electron_affinity_eV": null}, "structure": {"cell": {"a": 6.485, "b": 12.864, "c": 12.119}, "sites": [["Ba", "4a", 0, 0.1868, 0], ["P", "4a", 0, 0.0682, 0.4482], ["P", "4a", 0, 0.0907, 0.726], ["P", "4a", 0, 0.1879, 0.5779], ["P", "4a", 0, 0.3901, 0.4005], ["P", "4a", 0, 0.4087, 0.2234], ["P", "4a", 0, 0.4471, 0.9404], ["P", "8b", 0.2453, 0.3746, 0.8409], ["P", "8b", 0.2496, 0.0228, 0.1906]], "relaxed_in": "r²SCAN", "starting_structure": "a calculated one from the Materials Project", "slab": {"atoms": 88, "thickness_A": 24.2, "surface_cell": {"a": 7.2, "b": 11.66, "gamma": 83.3}}}, "ground_state": {"method": "r²SCAN", "program": "dft", "energy_above_hull_meV_per_atom": 0, "magnetic_order": "none"}, "notes_on_the_results": {"notes": ["As cut, the slab has an electric field inside, from a polar cut or from charge that passes between its sides, and it wasn't relaxed. Another termination of this face needn't have one. Such a field tilts a slab's levels, and makes its energy depend on its thickness. So its figures are unreliable, and none is given as a value.", "The cut breaks 7.2 Ba–P (3.52 to 3.74 Å) and 2.4 P–P (2.19 to 2.20 Å) bonds per nm², besides 2.4 Ba–P (3.93 Å) contacts, for the two new faces together."], "on_the_method": {"known_error": "None applies, since it gives no value."}}, "run_times": {"this_property": ["The learned potential PET-OMat, first guess at the structure, which DFT may not use (22 atoms): 12 s on 4 vCPUs (AMD EPYC).", "The learned potential PET-OMat, screening and relaxations of candidate slabs, 5 runs (at most 128 atoms): from 63 s (1 face) to 4.8 min (13 faces) on 16 vCPUs, summing to 12 min.", "r²SCAN relaxation in a fixed cell, 9 runs (cell with vacuum): from 30 s (44 atoms, 6 k-points, 7 steps) to 5.5 min (110 atoms, 18 k-points, 7 steps) on 16 vCPUs (AMD EPYC), summing to 16 min.", "r²SCAN single point, 28 runs: from 14 s (44 atoms, 12 k-points) to 6.0 min (110 atoms, 36 k-points, cell with vacuum) on 16 vCPUs (AMD EPYC), summing to 46 min.", "r²SCAN single point, 7 runs: from 19 s (22 atoms, 32 k-points) to 59 s (22 atoms, 80 k-points) on 4 vCPUs (AMD EPYC), summing to 4.1 min.", "r²SCAN single point with band energies, 3 runs (bands at 14 k-points, cell with vacuum): from 75 s (66 atoms, 12 k-points) to 3.4 min (110 atoms, 10 k-points) on 16 vCPUs (AMD EPYC), summing to 5.9 min.", "r²SCAN single point with band energies, 2 runs (22 atoms, bands at 1 k-point): 21 s (24 k-points) and 30 s (75 k-points) on 4 vCPUs (AMD EPYC).", "HSE06 single point with band energies (22 atoms, 75 k-points, bands at 5 k-points): 61 s on 32 vCPUs (AMD EPYC).", "HSE06 single point, 3 runs (cell with vacuum): from 2.3 min (44 atoms, 2 k-points) to 27 min (44 atoms, 6 k-points) on 16 vCPUs (AMD EPYC), summing to 44 min.", "HSE06 single point (66 atoms, 8 k-points, cell with vacuum): 65 min on 32 vCPUs (AMD EPYC).", "Together these used 68 vCPU-hours.", "These runs were for 8 cuts of its faces together."]}}